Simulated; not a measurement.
{"formula": "NaAc2TaS6", "space_group": "R-3", "property": "relaxed structure and formation energy", "method": {"name": "r²SCAN+rVV10", "program": "dft", "known_error": "On compounds with a large volume per atom in our tests, it missed measured formation enthalpies by 0.06 eV per atom and volumes by 1.7% on average."}, "notes": ["The values with spin–orbit coupling rest on a further run, with no atom moved. All the others leave it out.", "The hull is built from a list of measured and predicted phases of these elements, in the same method. Most of those were relaxed by a learned potential and then loosely by DFT, which in a few left the potential's cell as it was.", "In our tests the cohesive energies of 22 transition metals missed by 0.4 eV per atom on average, and a compound carries its elements' errors in proportion.", "Through its 6 S, Na shares faces with 2 Ac, edges with 6 Ac, and corners with 6 Ta. Through its 9 S, Ac shares faces with 1 Na and 1 Ta, edges with 3 Na, 6 Ac and 3 Ta, and corners with 6 Ac. Through its 6 S, Ta shares faces with 2 Ac, edges with 6 Ac, and corners with 6 Na.", "The formation energy is relative to bcc Na, fcc Ac, bcc Ta and orthorhombic S₈.", "Our list of phases has no other structure of this formula, so none was compared.", "Actinium has no stable isotope, so this crystal is radioactive.", "The gap in r²SCAN+rVV10 is typically 20 to 30% too narrow, by our tests."], "structure": {"cell": {"a": 7.179, "c": 15.971}, "sites": [["Na", "3a", 0, 0, 0], ["Ac", "6c", 0, 0, 0.2552], ["Ta", "3b", 0, 0, 0.5], ["S", "18f", 0.0278, 0.4243, 0.2527]], "relaxed_in": "r²SCAN+rVV10", "before_relaxation": {"source": "a calculated one from the Alexandria database", "space_group": "R3", "cell": {"a": 7.144, "c": 17.42}, "sites": [["Na", "3a", 0, 0, 0], ["Ac", "3a", 0, 0, 0.224], ["Ac", "3a", 0, 0, 0.727], ["Ta", "3a", 0, 0, 0.5072], ["S", "9b", 0.0397, 0.6244, 0.2636], ["S", "9b", 0.0852, 0.3485, 0.1013]]}}, "values": {"formation_energy_eV_per_atom": -1.861, "energy_above_hull_meV_per_atom": 47, "cohesive_energy_eV_per_atom": 5.42, "band_gap_eV": 1.35, "gap_is_direct": false, "least_direct_gap_eV": 1.41, "density_g_per_cm3": 5.94, "volume_Å3_per_atom": 23.76, "magnetic_order": "none", "formation_energy_with_spin_orbit_eV_per_atom": -1.856, "band_gap_with_spin_orbit_eV": 1.32, "least_direct_gap_with_spin_orbit_eV": 1.38, "dimensions_of_bonding": 3, "is_polar": false, "nearest_neighbours_Å": {"Ta–S": 2.43, "Na–S": 2.67, "Ac–S": 2.95}, "neighbours": {"Na": "6 S at 2.67 Å [NaS₆ octahedron, angles 81 to 99°]", "Ac": "9 S (3 at 2.95, 3 at 3.23 and 3 at 3.64 Å) [3 more S at 4.24 Å]", "Ta": "6 S at 2.43 Å [TaS₆ octahedron]", "S": "1 Ta at 2.43 Å, 1 Na at 2.67 Å and 3 Ac (1 at 2.95, 1 at 3.23 and 1 at 3.64 Å)"}, "shortest_distances_of_other_pairs_Å": {"Ac–Ta": 3.91}, "lowest_mixture_of_other_formulas": [{"formula": "AcS2", "space_group": "Pnma", "share_of_atoms": 0.386, "formation_energy_eV_per_atom": -2.207, "structure_is_by_analogy": true}, {"formula": "NaTa2S4", "space_group": "Pmm2", "share_of_atoms": 0.3, "formation_energy_eV_per_atom": -1.376, "structure_is_from": "our own calculations"}, {"formula": "NaAc5S8", "space_group": "I-4", "share_of_atoms": 0.2, "formation_energy_eV_per_atom": -2.453, "structure_is_by_analogy": true}, {"formula": "Na3TaS4", "space_group": "Fdd2", "share_of_atoms": 0.114, "formation_energy_eV_per_atom": -1.339, "structure_is_from": "the Materials Project"}], "energy_above_that_mixture_meV_per_atom": 47}, "notes_on_the_results": {"notes": ["DFT reaches this structure both by itself and after a learned potential has taken the relaxation's first steps. No distortion of lower symmetry was looked for, except any that an order of spins or orbitals brings, so the crystal may be unstable against one.", "The crystal's relaxation began in space group R3 with 10 atoms in the primitive cell, and ended within 0.03 Å of the higher symmetry of space group R-3.", "No moments survive from a start with parallel spins.", "The band gap is indirect, from Γ to the zone-boundary point k = (0, 0.5, 1). The least direct gap lies at Γ. Here k is in the reciprocal axes of the conventional cell."]}, "run_times": {"relaxation_and_ground_state": ["The learned potential PET-MAD, first guess at the structure, which DFT may not use (10 atoms): 15 s on 4 vCPUs (AMD EPYC).", "r²SCAN+rVV10 single point, 4 runs (10 atoms): from 39 s (3×3×3 k-mesh) to 78 s (50 k-points, spin-polarised) on 4 vCPUs (Intel Xeon), summing to 4.0 min.", "r²SCAN+rVV10 relaxation (10 atoms, 50 k-points, 14 steps): 97 s on 16 vCPUs (Intel Xeon).", "r²SCAN+rVV10 relaxation, 2 runs (10 atoms, 3×3×3 k-mesh): 37 s (2 steps) and 3.8 min (11 steps) on 4 vCPUs (Intel Xeon).", "r²SCAN+rVV10 single point with band energies, 2 runs (10 atoms, 50 k-points): 23 s (bands at 10 k-points) and 30 s (bands at 40 k-points) on 4 vCPUs (Intel Xeon).", "r²SCAN+rVV10+SOC single point with band energies (10 atoms, 3×3×3 k-mesh, bands at 8 k-points): 40 s on 16 vCPUs (Intel Xeon).", "Together these used 75 vCPU-minutes."]}}